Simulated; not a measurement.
{"formula": "Ba3Ga2Al4", "space_group": "C2/m", "property": "Bader charges", "method": {"name": "r²SCAN, with Bader's analysis of the density", "program": "our DFT code", "known_error": "In our tests on over 100 crystals, our DFT code's and VASP's mean charges of an element differed by 0.01 e in the median, and by about 0.3 e at most, in perchlorates, where our DFT code's match a calculation with all the electrons."}, "notes": ["Sites are numbered by element in the order of the structure's list, and are given only where an element's atoms differ by 0.05 e or more.", "A Bader charge is not an oxidation state: in a salt it's usually smaller, and in an alloy it also counts how the atoms share the space.", "Our own script averages the atoms' charges, and gives any maximum of the density on a bond between two like atoms of a non-metal or metalloid to those atoms.", "Electrons between the atoms, as in an electride, count as an atom's unless the density has a maximum there."], "values": {"mean_charges_e": {"Ba": 1.14, "Ga": -1.64, "Al": -0.03}, "charges_of_unlike_sites_e": {"Ba1": 1.2, "Ba2": 1.11, "Al1": 0.24, "Al2": -0.31}, "mean_basin_volumes_Å3": {"Ba": 30.3, "Ga": 34.0, "Al": 25.6}}, "structure": {"cell": {"a": 13.023, "b": 4.417, "c": 9.73, "beta": 111.11}, "sites": [["Ba", "2a", 0, 0, 0], ["Ba", "4i", 0.4033, 0, 0.3239], ["Ga", "4i", 0.3159, 0, 0.7045], ["Al", "4i", 0.164, 0, 0.4335], ["Al", "4i", 0.2689, 0, 0.9438]], "relaxed_in": "r²SCAN", "starting_structure": "a calculated one from the Alexandria database"}, "ground_state": {"method": "r²SCAN", "program": "our DFT code", "energy_above_hull_meV_per_atom": 44, "magnetic_order": "none"}, "run_times": {"this_property": ["Our DFT code, r²SCAN single point with Bader charges (9 atoms, 400 k-points): 18 s on 16 vCPUs (Intel Xeon)."]}}